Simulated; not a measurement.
{"formula": "MgZr2N3", "space_group": "Pnma", "property": "relaxed structure and formation energy", "method": {"name": "r²SCAN", "program": "dft", "known_error": "On compounds other than oxides and halides in our tests, it missed measured formation enthalpies by 0.06 eV per atom and volumes by 1.6% on average. Its competing phases and elements may have used any of our builds. Put on one zero, their energies agreed within 0.13 meV per atom in nine of ten, but about one magnetic run in fifty ended in another state."}, "notes": ["A learned potential took the relaxation's first steps, and DFT finished it. No distortion of lower symmetry was looked for, except any that an order of spins or orbitals brings, so the crystal may be unstable against one.", "The hull is built from a list of measured and predicted phases of these elements, in the same method. Most of those were relaxed by a learned potential and then loosely by DFT, which in a few left the potential's cell as it was.", "In our tests the cohesive energies of 22 transition metals missed by 0.4 eV per atom on average, and a compound carries its elements' errors in proportion.", "The states at the Fermi level are averaged over about 0.1 eV.", "A label such as Zr1 counts that element's sites, in the structure's order.", "The formation energy is relative to hcp Mg, ω-Zr (lower in r²SCAN than its usual form) and N₂ molecules.", "Our list of phases has no other structure of this formula, so none was compared."], "structure": {"cell": {"a": 6.401, "b": 4.525, "c": 9.586}, "sites": [["Mg", "4c", 0.1206, 0.25, 0.0811], ["Zr", "4c", 0.1231, 0.25, 0.7537], ["Zr", "4c", 0.1283, 0.25, 0.4166], ["N", "4c", 0.3706, 0.25, 0.5862], ["N", "4c", 0.3735, 0.25, 0.9175], ["N", "4c", 0.3781, 0.25, 0.2503]], "relaxed_in": "r²SCAN", "before_relaxation": {"source": "a calculated one from the Alexandria database", "space_group": "Pnma", "cell": {"a": 6.441, "b": 4.564, "c": 9.649}, "sites": [["Mg", "4c", 0.1199, 0.25, 0.0815], ["Zr", "4c", 0.1244, 0.25, 0.7537], ["Zr", "4c", 0.1272, 0.25, 0.4173], ["N", "4c", 0.3713, 0.25, 0.5857], ["N", "4c", 0.3731, 0.25, 0.9176], ["N", "4c", 0.378, 0.25, 0.2496]]}}, "values": {"formation_energy_eV_per_atom": -1.74, "energy_above_hull_meV_per_atom": 5, "cohesive_energy_eV_per_atom": 6.32, "band_gap_eV": 0.0, "states_at_fermi_level_per_eV_per_atom": 0.16, "unenhanced_sommerfeld_coefficient_mJ_per_K2_per_mol_of_atoms": 0.38, "density_g_per_cm3": 5.95, "volume_Å3_per_atom": 11.57, "magnetic_order": "none", "dimensions_of_bonding": 3, "is_polar": false, "nearest_neighbours_Å": {"Zr–N": 2.23, "Mg–N": 2.24}, "neighbours": {"Mg": "6 N at 2.24 to 2.31 Å [MgN₆ octahedron]", "Zr1": "6 N at 2.23 to 2.29 Å, 5 Mg (1 at 3.14, 2 at 3.17 and 2 at 3.25 Å) and 7 Zr at 3.18 to 3.23 Å [ZrN₆ octahedron]", "Zr2": "6 N (1 at 2.25, 4 at 2.26 and 1 at 2.28 Å), 5 Mg at 3.15 to 3.25 Å and 7 Zr (2 at 3.18, 4 at 3.22 and 1 at 3.23 Å) [ZrN₆ octahedron]", "N1": "3 Zr (1 at 2.23 and 2 at 2.25 Å) and 3 Mg (2 at 2.26 and 1 at 2.27 Å)", "N2": "5 Zr at 2.24 to 2.29 Å and 1 Mg at 2.25 Å", "N3": "2 Mg at 2.24 and 2.31 Å and 4 Zr at 2.26 Å"}, "shortest_distances_of_other_pairs_Å": {"Mg–Mg": 3.15}, "lowest_mixture_of_other_formulas": [{"formula": "MgZr3N4", "space_group": "Pm-3m", "share_of_atoms": 0.667, "formation_energy_eV_per_atom": -1.813, "structure_is_from": "our own calculations"}, {"formula": "MgZrN2", "space_group": "I4_1/amd", "share_of_atoms": 0.333, "formation_energy_eV_per_atom": -1.609, "structure_is_from": "the Materials Project"}], "energy_above_that_mixture_meV_per_atom": 5}, "notes_on_the_results": {"notes": ["Through its 6 N, Mg shares edges with 2 Mg and 10 Zr, and corners with 4 Mg (Mg–N–Mg 176 to 178°) and 2 Zr. Through its 6 N, Zr1 shares edges with 5 Mg and 7 Zr, and corners with 2 Mg and 4 Zr (Zr–N–Zr 177 to 180°). Through its 6 N, Zr2 shares edges with 5 Mg and 7 Zr, and corners with 6 Zr (Zr–N–Zr 177 to 180°).", "The relaxed crystal is itself among the listed phases, one from Alexandria.", "No lower state came from starting with parallel spins."]}, "run_times": {"relaxation_and_ground_state": ["The learned potential PET-MAD, first guess at the structure, which DFT may not use (24 atoms): 12 s on 4 vCPUs (Intel Xeon).", "r²SCAN single point, 2 runs (24 atoms): 13 s (120 k-points, light settings) and 17 s (36 k-points, spin-polarised) on 4 vCPUs (AMD EPYC).", "r²SCAN single point, 3 runs (24 atoms): from 11 s (120 k-points, spin-polarised, light settings) to 13 s (320 k-points) on 16 vCPUs (AMD EPYC), summing to 35 s.", "r²SCAN relaxation, 2 runs (24 atoms): 13 s (140 k-points, 5 steps) and 23 s (320 k-points, 4 steps) on 16 vCPUs (AMD EPYC).", "r²SCAN single point with band energies (24 atoms, 168 k-points, bands at 174 k-points): 19 s on 16 vCPUs (AMD EPYC).", "Together these used 27 vCPU-minutes."]}}